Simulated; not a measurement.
{"formula": "Ba2AgSb", "space_group": "Fm-3m", "property": "spin–orbit splittings at the band edges", "method": {"name": "r²SCAN with spin–orbit coupling", "program": "dft", "known_error": "In our tests on 11 semiconductors with no atom heavier than tellurium, r²SCAN's split-off energies were typically 5% under the measured ones (in Carrier and Wei, arXiv:cond-mat/0403409), while its gaps are usually too narrow, and its spin splittings have had only one test against measurement (Sakano et al., arXiv:1205.3005)."}, "notes": ["The bands, and so the gap, were made self-consistent with spin–orbit coupling, with no atom moved.", "The crystal has an inversion, which with time reversal keeps every level twofold, so no band's spins are split.", "Coordinates of k are in the reciprocal axes of the conventional cell."], "caution": "The crystal's structure or ground state is in some doubt; see the notes after the results.", "values": {"r²SCAN_gap_without_the_coupling_eV": 0.45, "r²SCAN_gap_with_the_coupling_eV": 0.44, "valence_top_at": "near k = (0.35, 0.35, 0.35)", "conduction_bottom_at": "near k = (0.42, 0, 0)", "valence_spin_splitting_meV": 0, "valence_spin_splitting_coefficient_α_eV_Å": 0, "conduction_spin_splitting_meV": 0, "conduction_spin_splitting_coefficient_α_eV_Å": 0}, "structure": {"cell": {"a": 8.259}, "sites": [["Ba", "8c", 0.25, 0.25, 0.25], ["Ag", "4a", 0, 0, 0], ["Sb", "4b", 0.5, 0.5, 0.5]], "relaxed_in": "r²SCAN+rVV10", "starting_structure": "a calculated one from the Alexandria database"}, "ground_state": {"method": "r²SCAN+rVV10", "program": "dft", "energy_above_hull_meV_per_atom": 48, "magnetic_order": "none"}, "notes_on_the_results": {"notes": ["Without the coupling, neither edge is a threefold level that lies clear of the other bands, so no split-off energy is given.", "The remaining notes are on the crystal's structure and ground state.", "In r²SCAN+rVV10, a gap as narrow as this crystal's is often half the real one, or less."]}, "run_times": {"this_property": ["r²SCAN single point, 2 runs (4 atoms): 5 s (4×4×4 k-mesh) and 6 s (7×7×7 k-mesh) on 4 vCPUs (AMD EPYC).", "r²SCAN single point with band energies, 4 runs (4 atoms, 6×6×6 k-mesh): from 5 s (bands at 7 k-points) to 8 s (bands at 49 k-points) on 4 vCPUs (AMD EPYC), summing to 26 s.", "r²SCAN+SOC single point with band energies (4 atoms, 5×5×5 k-mesh, with a search for the band edges over many further k-points): 6 s on 16 vCPUs (AMD EPYC).", "Together these used 4.1 vCPU-minutes."]}}